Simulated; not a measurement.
{"formula": "Al2GeO", "space_group": "I-42d", "property": "relaxed structure and formation energy", "method": {"name": "r²SCAN", "program": "dft", "known_error": "On compounds other than oxides and halides in our tests, it missed measured formation enthalpies by 0.06 eV per atom and volumes by 1.6% on average. Its competing phases and elements may have used one too. Put on one zero, their energies agreed within 0.13 meV per atom in nine of ten, but about one magnetic run in fifty ended in another state."}, "notes": ["The hull is built from a list of measured and predicted phases of these elements, in the same method. Most of those were relaxed by a learned potential and then loosely by DFT, which in a few left the potential's cell as it was.", "The states at the Fermi level are averaged over about 0.1 eV.", "The formation energy is relative to fcc Al, diamond Ge and O₂ molecules.", "Our list of phases has no other structure of this formula, so none was compared."], "caution": "Some of these results are doubtful; see the notes after them.", "structure": {"cell": {"a": 4.888, "c": 10.532}, "sites": [["Al", "8d", 0.3388, 0.25, 0.125], ["Ge", "4a", 0, 0, 0], ["O", "4b", 0, 0, 0.5]], "relaxed_in": "r²SCAN", "before_relaxation": {"source": "a guess, made by putting other elements into a known structure and scaling its cell", "space_group": "I-42d", "cell": {"a": 5.269, "c": 9.965}, "sites": [["Al", "8d", 0.1595, 0.25, 0.125], ["Ge", "4a", 0, 0, 0], ["O", "4b", 0, 0, 0.5]]}}, "values": {"formation_energy_eV_per_atom": -1.003, "energy_above_hull_meV_per_atom": 376, "cohesive_energy_eV_per_atom": 4.48, "band_gap_eV": 0.0, "states_at_fermi_level_per_eV_per_atom": 0.05, "unenhanced_sommerfeld_coefficient_mJ_per_K2_per_mol_of_atoms": 0.13, "density_g_per_cm3": 3.76, "volume_Å3_per_atom": 15.73, "magnetic_order": "none", "dimensions_of_bonding": 3, "is_polar": false, "nearest_neighbours_Å": {"Al–O": 1.96, "Al–Ge": 2.44}, "neighbours": {"Al": "2 O at 1.96 Å (133° apart) and 2 Ge at 2.44 Å [AlO₂Ge₂, with angles of 95, 103, 109 and 133°]", "Ge": "4 Al at 2.44 Å [tetrahedron, angles 107 to 115°]", "O": "4 Al at 1.96 Å [OAl₄ tetrahedron, angles 96 to 117°]"}, "shortest_distances_of_other_pairs_Å": {"Al–Al": 2.91, "Ge–Ge": 3.59}, "lowest_mixture_of_other_formulas": [{"formula": "Al2O3", "space_group": "R-3c", "share_of_atoms": 0.417, "formation_energy_eV_per_atom": -3.308, "structure_is_from": "the Materials Project"}, {"formula": "Al", "share_of_atoms": 0.333}, {"formula": "Ge", "share_of_atoms": 0.25}], "energy_above_that_mixture_meV_per_atom": 376}, "notes_on_the_results": {"notes": ["DFT reaches this structure both by itself and after a learned potential has taken the relaxation's first steps. No distortion of lower symmetry was looked for, except any that an order of spins or orbitals brings, so the crystal may be unstable against one.", "In a separate calculation of its elastic constants at 0 K, a strain lowered the structure's energy, so it came out mechanically unstable. These values are for it undistorted.", "The crystal's relaxation moved far from the starting structure.", "No moments survive from a start with parallel spins.", "It has no gap, as the valence and conduction bands overlap, by at least 0.47 eV.", "Its bands, in r²SCAN, touch or overlap only slightly, and that functional can close a real gap."]}, "run_times": {"relaxation_and_ground_state": ["The learned potential PET-MAD, first guess at the structure, which DFT may not use (8 atoms): 13 s on 4 vCPUs (AMD EPYC).", "r²SCAN single point, 5 runs (8 atoms): from 6 s (75 k-points, spin-polarised) to 13 s (800 k-points) on 4 vCPUs (AMD EPYC), summing to 40 s.", "r²SCAN relaxation, 3 runs (8 atoms): from 5 s (128 k-points, 2 steps) to 13 s (288 k-points, 6 steps) on 4 vCPUs (AMD EPYC), summing to 25 s.", "r²SCAN single point with band energies, 2 runs (8 atoms, 400 k-points): 5 s (bands at 10 k-points) and 20 s (bands at 153 k-points) on 4 vCPUs (AMD EPYC).", "r²SCAN single point with band energies (8 atoms, 400 k-points, bands at 549 k-points): 11 s on 16 vCPUs (AMD EPYC).", "Together these used 9.8 vCPU-minutes."]}}